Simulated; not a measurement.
{"property": "segregation of a dopant, solute or vacancy to a planar fault", "host": "Al", "host_structure": "fcc", "fault": "intrinsic stacking fault on (1 1 1)", "guest": "Rh on a site of Al", "series": ["Guests on sites of Al at the intrinsic stacking fault on (1 1 1) in fcc Al"], "definition": "A segregation energy is that of the cell with the guest at a site, less that with it at the reference, 12.7 Å from the fault's middle. A negative one means that the fault binds the guest.", "method": "r²SCAN in VASP 6.6.1, with plane waves and PAW, in a fixed periodic cell of 132 sites, in which the faults lie 25 Å apart and the guest 9.8 Å from its images. The learned potential PET-MAD, which knows no charge, relaxed 15 starts, with the guest or its neighbours pushed off each site. r²SCAN relaxed every atom, from each ideal site, with no shake to break a start's symmetry. It took the PAW files Al and Rh_pv, and our own optimiser moved the atoms. Any Bader charges are critic2's, on VASP's grid, and any moments are within the PAW spheres. The plane waves had a cutoff of 350 eV, with Gaussian smearing of 0.2 eV, and energies are taken to zero width. It was relaxed on 4×4×1 k-points, and its energy is on 10×10×3. Each final structure was run with and without spin, on the coarser mesh, and the lower state kept. PBEsol and RPBE repeated the main sites as single points on r²SCAN's structures, at 350 and 350 eV. The structures were scaled by 1.007 for PBEsol and 1.018 for RPBE, which brings the pure host to that functional's own volume. There is no spin–orbit coupling, and no vibration or temperature. Neighbours are listed out to 3.44 Å, or to 1.22 times the nearest one's distance if that is more. The clean fault's and the perfect crystal's values are from smaller cells, with their own meshes and cutoffs.", "known_errors": "No segregation energy has been checked directly. The changes that they imply in an intrinsic fault's energy missed their check against four measured alloys of Cu and Ag, with 5 to 10% of solute: all fell, as measured, but the median error was 75% (8 mJ/m²), and the three of Cu fell too far. Wider or longer cells, or denser k-meshes, moved the energies of ten substitutional solutes in nonmagnetic elemental metals by 0.005 eV (5%) on average, and at most by 0.02. Larger cells weren't tried in compounds. A search with three times the starts and no symmetry changed one of 13 cases drawn at random, none of them an interstitial, by over 0.01 eV. That was Ni in TiN, by 0.06, which can leave its site in several directions. A metal's expansion is an estimate, corrected by the finer mesh's stress and a guessed stiffness, and can differ by 0.05 Å from its relaxed structure's. Any checks and tests that are quoted were made in another program, our DFT code, on like cells. On six nonmagnetic solutes in metals, the two programs' segregation energies differed on average by 0.005 eV (6%) in r²SCAN, and 0.006 (9%) in PBEsol and RPBE.", "doubts": ["Some of these results are doubtful; see the notes after them."], "segregation_energy_on_the_site_nearest_the_fault's_middle_eV": {"r2SCAN": 0.075, "PBEsol": 0.094, "RPBE": 0.09}, "agreement": "The methods agree on the sign. They span 0.019, or 22% of their mean size.", "lowest_site_near_the_fault": {"height_ang": -5.78, "segregation_energy_eV": {"r2SCAN": -0.06, "PBEsol": -0.07, "RPBE": -0.071}}, "sites": [{"height_ang": -1.17, "segregation_energy_eV": {"r2SCAN": 0.075, "PBEsol": 0.094, "RPBE": 0.09}, "r2SCAN": {"without_the_guest": {"stacking": "hexagonal", "neighbours_ang": "6 Al at 2.821, 3 Al at 2.832, 3 Al at 2.846"}, "neighbours_ang": "3 Al at 2.704, 6 Al at 2.767, 3 Al at 2.829", "move_off_the_site_ang": 0.07, "bader_charge_e": -2.7, "segregation_on_the_coarser_mesh_eV": 0.096}}, {"height_ang": -3.48, "segregation_energy_eV": {"r2SCAN": 0.116, "PBEsol": 0.117, "RPBE": 0.11}, "r2SCAN": {"without_the_guest": {"stacking": "cubic", "neighbours_ang": "3 Al at 2.816, 6 Al at 2.821, 3 Al at 2.832"}, "neighbours_ang": "3 Al at 2.700, 6 Al at 2.763, 3 Al at 2.830", "move_off_the_site_ang": 0.07, "bader_charge_e": -2.7, "segregation_on_the_coarser_mesh_eV": 0.142}}, {"height_ang": -5.78, "segregation_energy_eV": {"r2SCAN": -0.06, "PBEsol": -0.07, "RPBE": -0.071}, "r2SCAN": {"without_the_guest": {"stacking": "cubic", "neighbours_ang": "3 Al at 2.816, 9 Al at 2.821"}, "neighbours_ang": "3 Al at 2.731, 6 Al at 2.762, 3 Al at 2.778", "move_off_the_site_ang": 0.03, "bader_charge_e": -2.8, "segregation_on_the_coarser_mesh_eV": -0.05}}, {"height_ang": -10.39, "segregation_energy_eV": {"r2SCAN": -0.028}, "r2SCAN": {"without_the_guest": {"stacking": "cubic", "neighbours_ang": "12 Al at 2.822"}, "neighbours_ang": "3 Al at 2.752, 9 Al at 2.763", "move_off_the_site_ang": 0.01, "bader_charge_e": -2.8, "segregation_on_the_coarser_mesh_eV": -0.024}}, {"height_ang": -12.69, "role": "the reference", "stands_at_eV": 0.0, "r2SCAN": {"without_the_guest": {"stacking": "cubic", "neighbours_ang": "12 Al at 2.822"}, "neighbours_ang": "6 Al at 2.757, 6 Al at 2.763", "move_off_the_site_ang": 0.0, "bader_charge_e": -2.8}}], "change_in_the_fault's_energy_for_each_percent_of_those_sites_mJ_per_m2": {"about": "It's an estimate for dilute guests spread at random, with no segregation. One part sums the energies on the 6 atomic planes of Al nearest the fault, and is uncertain by about 3.9, from the reference alone. The other is from the clean fault's energies in our DFT code under biaxial strains of ±2%, as each per cent changes the lattice by −0.14%, taken as alike along all axes.", "r2SCAN": 6.1, "its_parts": {"from_the_sites": 6.1, "from_the_lattice": 0.0}}, "relaxation_volume_at_the_reference_from_the_cell's_pressure_r2SCAN_ang3": -6.7, "clean_fault_r2SCAN": {"energy_mJ_per_m2": 161, "expansion_along_the_normal_ang": 0.05, "volume_for_each_site_ang3": 15.9}, "perfect_crystal_r2SCAN": {"space_group": "Fm-3m (225)", "unstrained_cell_to_which_the_indices_refer": {"a_ang": 3.989, "b_ang": 3.989, "c_ang": 3.989, "alpha": 90.0, "beta": 90.0, "gamma": 90.0}, "bulk_modulus_at_fixed_shape_and_sites_GPa": 93}, "structures_r2SCAN": {"about": "The atoms are those nearest the guest, in Å from it, with z along the fault's normal.", "cell_ang": [[8.462, -4.885, 0.0], [0.0, 9.771, 0.0], [0.0, 0.0, 25.387]], "at_a_height_of_-1.17_ang": ["Rh 0.000 0.000 0.000", "Al 1.386 0.800 -2.180", "Al 0.000 -1.600 -2.180", "Al -1.386 0.800 -2.180", "Al 1.366 2.406 0.070", "Al 2.766 -0.020 0.070", "Al -1.401 -2.386 0.070", "Al 1.401 -2.386 0.070", "Al -2.766 -0.020 0.070", "Al -1.366 2.406 0.070", "Al 1.384 0.799 2.335", "Al 0.000 -1.598 2.335", "Al -1.384 0.799 2.335", "Al -2.859 -1.651 -2.240", "Al 2.859 -1.651 -2.240", "Al 0.000 3.301 -2.240", "Al -2.848 -1.645 2.399", "Al 2.848 -1.645 2.399", "Al 0.000 3.289 2.399", "Al 0.000 0.000 4.664", "Al -1.411 -0.815 -4.497", "Al 0.000 1.629 -4.497", "Al 1.411 -0.815 -4.497", "Al 2.793 3.241 -2.217", "Al 4.203 0.798 -2.217", "Al -1.410 -4.039 -2.217", "Al 1.410 -4.039 -2.217", "Al -4.203 0.798 -2.217", "Al -2.793 3.241 -2.217", "Al 4.229 2.441 0.071"], "at_the_reference": ["Rh 0.000 0.000 0.000", "Al 1.382 0.798 -2.247", "Al -1.382 -0.798 2.247", "Al 1.382 -0.798 2.247", "Al 0.000 -1.596 -2.247", "Al 0.000 1.596 2.247", "Al -1.382 0.798 -2.247", "Al 1.382 2.393 0.000", "Al 2.763 0.000 0.000", "Al -1.382 -2.393 0.000", "Al 1.382 -2.393 0.000", "Al -2.763 0.000 0.000", "Al -1.382 2.393 0.000", "Al 2.851 1.646 2.300", "Al -2.851 -1.646 -2.300", "Al 0.000 -3.292 2.300", "Al 2.851 -1.646 -2.300", "Al -2.851 1.646 2.300", "Al 0.000 3.292 -2.300", "Al 1.410 0.814 4.564", "Al -1.410 -0.814 -4.564", "Al 0.000 -1.628 4.564", "Al 1.410 -0.814 -4.564", "Al -1.410 0.814 4.564", "Al 0.000 1.628 -4.564", "Al -4.205 -0.800 2.286", "Al 2.795 3.241 -2.286", "Al -2.795 -3.241 2.286", "Al 4.205 0.800 -2.286", "Al -1.409 -4.041 -2.286"]}, "notes_on_the_results": {"doubts": ["The two farthest sites differ by 0.028 eV, or 24% of the largest energy near the fault, so the reference is that uncertain."]}, "run_times": ["r²SCAN relaxation of the perfect crystal, in VASP (1 atoms): 258 s on 16 vCPUs (AMD EPYC).", "r²SCAN relaxation of a fault, with single points of it and of the perfect crystal, in VASP (11 atoms): 968 s on 32 vCPUs (AMD EPYC).", "a search of a guest's sites and forms on the learned potential PET-MAD (132 atoms): 36 s on 16 vCPUs (Intel Xeon).", "r²SCAN runs of the wide cell without a guest, in VASP, 2 runs (132 atoms): 2,702 to 4,060 s each on 32 vCPUs (AMD EPYC).", "r²SCAN relaxation and single point of a guest at one site, in VASP, 5 runs (132 atoms): 3,507 to 8,191 s each on 32 vCPUs (AMD EPYC).", "PBEsol search for the perfect crystal's volume, in VASP (1 atoms): 50 s on 16 vCPUs (AMD EPYC).", "PBEsol single points on r²SCAN's structures, in VASP, 4 runs (132 atoms): 1,510 to 4,229 s each on 32 vCPUs (AMD EPYC).", "RPBE search for the perfect crystal's volume, in VASP (1 atoms): 55 s on 16 vCPUs (AMD EPYC).", "RPBE single points on r²SCAN's structures, in VASP, 4 runs (132 atoms): 1,051 to 1,744 s each on 32 vCPUs (AMD EPYC, Intel Xeon)."]}